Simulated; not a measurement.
{"formula": "Y4PtZn", "space_group": "F-43m", "property": "plasma frequency and Fermi velocity", "method": {"name": "r²SCAN", "program": "The DFT code and BoltzTraP2 26.3.1", "known_error": "In our tests on 28 metals, its plasma frequencies missed the measured ones by 13% in the median and were mostly too high, most of all in the magnets Fe and FeSn, at 1.7 and 2.6 times the measured."}, "notes": ["BoltzTraP2 interpolated the bands from 560 irreducible k-points. The sums over the Fermi surface are at 300 K, without spin–orbit coupling. The plasma frequency is Drude's, unscreened. All electrons are taken to have one mean free path λ, which isn't calculated. Correlations that make electrons heavier are left out."], "values": {"plasma_frequency_eV": 1.51, "rms_fermi_velocity_1e5_m_per_s": 1.62, "resistivity_times_mean_free_path_1e-16_ohm_m2": 40.6}, "structure": {"cell": {"a": 13.526}, "sites": [["Y", "16e", 0.1069, 0.1069, 0.1069], ["Y", "24f", 0.3141, 0, 0], ["Y", "24g", 0.5585, 0.25, 0.25], ["Pt", "16e", 0.8943, 0.8943, 0.8943], ["Zn", "16e", 0.3293, 0.3293, 0.3293]], "relaxed_in": "r²SCAN", "starting_structure": "a calculated one from the Alexandria database"}, "ground_state": {"method": "r²SCAN", "program": "dft", "energy_above_hull_meV_per_atom": 26, "magnetic_order": "none"}, "notes_on_the_results": {"notes": ["On their own k-mesh, these sums have 0.85 states per eV and atom at the Fermi level."]}, "run_times": {"this_property": ["r²SCAN single point with band energies, 4 runs (24 atoms, 4×4×4 k-mesh): from 42 s (bands at 20 k-points) to 5.0 min (bands at 104 k-points) on 4 vCPUs, summing to 8.5 min.", "r²SCAN single point with band energies, 5 runs (24 atoms, 4×4×4 k-mesh): from 95 s to 2.4 min (both of those: bands at 320 k-points) on 16 vCPUs, summing to 10 min.", "r²SCAN single point with band energies, 2 runs (24 atoms, 4×4×4 k-mesh): 6 s (bands at 220 k-points) and 9 s (bands at 320 k-points) on one H100 GPU.", "BoltzTraP2, band interpolation and Boltzmann transport, 6 runs (24 atoms, 12 bands): from 3 s (10 irreducible k-points) to 11 s (560 irreducible k-points) on 4 vCPUs (Intel Xeon), summing to 32 s.", "Together these used 3.4 vCPU-hours and 15 s of an H100."]}}